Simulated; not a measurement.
{"formula": "Hg2ZnTe3", "space_group": "Cc", "property": "point defect", "of": {"defect": "Hg on Zn's site"}, "method": {"name": "HSE06 supercell at one k-point, with the atoms held where r²SCAN+rVV10 left them after a search in PBEsol, and corrected for its size", "program": "VASP 6.6.1, with our DFT code for the band gap and the permittivities, and pydefect 0.10.1 for the correction", "known_error": "This sort of defect wasn't checked systematically, but donors' levels deeper than 0.1 eV were 0.3 eV from measured ones on average, and anion vacancies' 0.5 eV."}, "notes": ["An electron that might trap itself beside it wasn't sought. Only the nearest neighbours are listed, so longer bonds may be left out.", "The remaining notes are on the crystal's structure and ground state.", "With spin–orbit coupling a gap in r²SCAN+rVV10 is usually too narrow, so it needn't be nearer the real one than the gap without."], "caution": "Some of these results are doubtful; see the notes after them.", "structure": {"cell": {"a": 7.79, "b": 13.539, "c": 7.785, "beta": 109.25}, "sites": [["Hg", "4a", 0, 0.0847, 0], ["Hg", "4a", 0.0037, 0.2551, 0.4996], ["Zn", "4a", 0.0009, 0.42, 0.9984], ["Te", "4a", 0.1163, 0.4261, 0.3588], ["Te", "4a", 0.1212, 0.2603, 0.8824], ["Te", "4a", 0.1428, 0.0846, 0.3833]], "relaxed_in": "r²SCAN+rVV10", "starting_structure": "a calculated one from the Alexandria database"}, "values": {"host_band_gap_eV": 0.66, "stable_charges": [0], "transition_levels": []}, "ground_state": {"method": "r²SCAN+rVV10", "program": "our DFT code", "energy_above_hull_meV_per_atom": 5, "magnetic_order": "none"}, "notes_on_the_results": {"notes": ["Charges from +2 to −2 were calculated, in a supercell of 48 atoms whose images lie 11.9 Å apart. There, at one mean-value k-point, away from Γ, VASP relaxed 15 defect structures with PBEsol, and then, with r²SCAN+rVV10, the best at each charge that the defect held. A relaxation stops, often at its first step in the second functional, once it is predicted to gain under 4 meV more in the first or 8 meV in the second, and that gain is counted. One that runs out of steps may have up to 50 meV left. The size correction (after Kumagai and Oba) uses a static permittivity of 16.3 to 16.6 by axis, from our DFT code's perturbation theory with r²SCAN. That functional gives this crystal a direct gap of only 0.23 eV, so the permittivity is a rough one, from a coarse k-mesh that avoids the points of high symmetry.", "VASP then ran HSE06 on one of the defect's structures and on the perfect cell, with the atoms held. Those are the states that were stable in r²SCAN or might become so, and the hybrid hasn't tested any other charge. The valence-band top is the perfect cell's highest level, moved by r²SCAN's step from its k-point to the true top, and the gap of 0.7 eV is HSE06's by our DFT code. Spin–orbit coupling is left out, and may narrow that gap by up to a few tenths of an eV.", "The defect is neutral at every Fermi level, with no level found in the gap. No positive state was found to be stable in the gap. No negative state was found to be stable in the gap.", "Counting from the valence-band top, the study from r²SCAN+rVV10's energies, in the same gap, has no level in the gap.", "At a charge of 0, it has 4 Te at 2.79 Å, where Zn had 4 Te at 2.64 Å.", "The remaining notes are on the crystal's structure and ground state.", "In r²SCAN+rVV10, a gap as narrow as this crystal's is often half the real one, or less."]}, "run_times": {"this_property": ["Our DFT code, r²SCAN single point, 2 runs (12 atoms): 32 s (3×3×3 k-mesh) and 72 s (108 k-points) on 4 vCPUs (Intel Xeon).", "Our DFT code, r²SCAN single point with band energies, 4 runs (12 atoms): from 21 s (60 k-points, bands at 4 k-points) to 75 s (4×4×4 k-mesh, bands at 94 k-points) on 4 vCPUs, summing to 2.6 min.", "Our DFT code, HSE06 single point (12 atoms, 36 k-points): 1.7 min on 16 vCPUs (AMD EPYC).", "Our DFT code, HSE06 single point with band energies (12 atoms, 36 k-points, bands at 5 k-points): 4.6 min on 16 vCPUs (Intel Xeon).", "Our DFT code, r²SCAN DFPT permittivity and Born charges with their ground state (12 atoms, 3×3×3 k-mesh): 14 min on 4 vCPUs (AMD EPYC 9R45).", "Our DFT code, r²SCAN DFPT Γ-point phonons with their ground state (12 atoms, 3×3×3 k-mesh): 3.7 min on one H100 GPU.", "pydefect, finite-size charge corrections, 12 runs: 2 to 4 s each on 4 vCPUs (AMD EPYC), summing to 29 s.", "Its runs, timed or not, include those on the perfect crystal, and the semilocal search for the defect's structures."]}}